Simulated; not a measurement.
{"formula": "AgPdF6", "space_group": "P-1", "property": "magnetic ground state among collinear orders", "method": {"name": "r²SCAN", "program": "dft", "known_error": "On insulators without a U in our tests, it told rightly whether a magnet has a net moment or is an antiferromagnet in 124 of 135, missed measured ordered moments by 0.4 μB on average, and gave an order to 9 of 22 that really have none."}, "notes": ["The moments are spins alone, and a site's is that within a sphere whose radius is about 0.4 of its atom's shortest bond.", "A label such as Ag1 counts that element's sites, in the structure's order."], "caution": "Some of these results are doubtful; see the notes after them.", "values": {"magnetic_order": "ferromagnetic", "kind_of_order_is_decided_in_this_method": true, "net_moment_μB_per_formula_unit": 1.0, "magnetisation_T": 0.11, "site_moments_μB": {"Ag1": 0.54, "Ag2": 0.55, "Pd": 0.05, "F1": 0.08, "F2": 0.09, "F4": 0.1, "F6": 0.08}, "list_of_orders": [{"order": "parallel spins", "energy_meV_per_magnetic_atom": 0}, {"order": "spins opposed in all of the Ag1–Ag1 pairs at 4.97 Å, none at 5.04 Å and none of the Ag1–Ag2 pairs at 5.60 Å", "energy_meV_per_magnetic_atom": 1.9}, {"order": "spins opposed in none of the Ag1–Ag1 pairs at 4.97 Å, all at 5.04 Å and all of the Ag1–Ag2 pairs at 5.60 Å", "energy_meV_per_magnetic_atom": 2.2}]}, "structure": {"cell": {"a": 4.974, "b": 5.038, "c": 10.03, "alpha": 77.06, "beta": 77.58, "gamma": 61.01}, "sites": [["Ag", "1a", 0, 0, 0], ["Ag", "1h", 0.5, 0.5, 0.5], ["Pd", "2i", 0.2019, 0.2854, 0.2497], ["F", "2i", 0.0767, 0.6718, 0.8687], ["F", "2i", 0.1378, 0.4373, 0.6328], ["F", "2i", 0.1578, 0.9506, 0.3626], ["F", "2i", 0.2608, 0.6264, 0.136], ["F", "2i", 0.4655, 0.979, 0.8659], ["F", "2i", 0.4896, 0.2316, 0.3672]], "relaxed_in": "r²SCAN", "starting_structure": "a measured one from the Crystallography Open Database"}, "ground_state": {"method": "r²SCAN", "program": "dft", "energy_above_hull_meV_per_atom": 0}, "notes_on_the_results": {"notes": ["By their coarse meshes of k-points, the list's energies can be several meV off.", "This is the lowest state found from 13 collinear starts. The list's distances and energies, per Ag, are from rougher runs with fewer k-points, on the structure relaxed from parallel spins. With the full k-points, and relaxed only where that promised a gain, the best other state lies 1.9 meV per Ag higher. The list leaves out further states, from +2.4 up.", "Without a U, the gap in r²SCAN of a compound with moments on an open d shell can be several times too narrow."]}}